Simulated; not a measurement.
{"what": "The passage of one H₂ molecule from the gas through monolayer h-BN with a divacancy.", "series": ["Gases through monolayer h-BN with a divacancy (the gas changes)", "H₂ through openings in monolayer h-BN (the opening changes)", "H₂ through sheets with a divacancy (the sheet changes)"], "method": "Plane-wave PAW DFT in VASP 6.6.1, with Gaussian smearing of 0.01 eV, and a correction of the energy for the cell's dipole. Structures, and every value that names no other method, are from r²SCAN+rVV10 on Γ alone, at its own lattice constant. Structures, paths and vibrations are on quicker settings (450 eV, coarser grids and softer datasets), and the values under energies are single points at 500 eV. At each minimum and top the next lower total moment was tried too. So was the next higher, if the free guest and the empty sheet have that much, if moments were opposed, or if the gap for turning a spin was under 1.2 eV. Where a low-lying state had two or more unpaired electrons on separate atoms, one start with those opposed was tried as well. The values of HSE06+D3(BJ), rev-vdW-DF2, RPBE+D3(0) are single points at those structures, from r²SCAN+rVV10's lowest spin state and any of another total within 0.4 eV, and not their own minima or saddles. D3 is added by the library dftd3, with no three-body term. The periodic cell is neutral, with one guest, and the sheet free-standing, with no substrate or field. Spin is collinear, with no spin–orbit coupling. Energies are static, with no zero-point or thermal terms, except where they say so.", "search": "The learned potential PET-MAD-S 1.6 proposed the structures. It relaxed the gas from 36 random places and turns within the sheet, each at a fixed height and within 2.1 Å of the defect's middle, and from ten above it. From 0 of the lowest of those in which the gas and the sheet stayed whole, it pulled the gas out to both sides, which gave no whole way through. For its well, r²SCAN+rVV10 also relaxed the gas from just over that middle, in two turns. Minima were relaxed in r²SCAN+rVV10 with every atom free and the cell fixed. No way was tried on which the gas comes out in pieces or changes atoms with the sheet, and reactions weren't searched for, so a lower route or minimum may exist.", "lab_check": "This kind missed four of its five marks against measurements, in r²SCAN+rVV10, one of them only for want of two rates. The barriers out of bilayer silica's cage for Ar, Kr and Xe are 1% under, 11% over and 22% over those that we infer from release temperatures on Ru (Zhong et al., Adv. Funct. Mater. 29, 1806583), so their rise from Ar to Xe is 57% too steep. Ten wells on graphene are 19% deeper in all than values scaled from graphite's, and neon's twice as deep. Three wells' heights are within 4%. Of twelve measured limits on rates through perfect sheets, ten are met, and for two we have no rate. We found no measured barrier for a known vacancy, boundary or hole, so those are unchecked.", "known_errors": "The search can miss a lower path or minimum. Eight random cases were searched again, harder and from another seed: seven gave the same within 2 meV, and one a top 16% higher. In cells 1.8 times as large, three cases on graphene and h-BN had tops and wells within 7%. The other functionals are at the main one's lattice constant, so part of their spread is strain. In graphene and h-BN, RPBE gains about 0.8 eV for each Å by which the sheet's bonds lengthen in all, which can be most of a low barrier, and rev-vdW-DF2 a third of that. On the chalcogenides that turns the relaxations' noise into up to 0.01 eV, or all of helium's well. ", "definitions": "Energies count from the free, relaxed gas and the empty sheet, unless they say otherwise. The path runs from above the sheet to below it. A height is that of the gas's centre of mass over the sheet's middle plane, as that lies about the opening. A well is a minimum in which the gas is whole, and none of its atoms lies within 1.2 times their covalent radii's sum of one of the sheet's. A minimum that fails that test counts as bonded, but for a noble gas's. The energy that is simply called the well's is that of the lowest before the path's first hump, or where the faces are alike, of any deeper one after its last, whose mirror image would come first. One within the opening is any between the first and last humps, and can lie outside the sheet. The contacts are the shortest, and the tightest for the atoms' covalent radii, and needn't be whole shells. An element's widening is the mean move, away from the gas and within the sheet's plane, of its atom that is nearest to the gas and any up to 0.3 Å further. A tilt is the angle of the molecule's axis from the upward normal.", "empty_sheet": {"cell": "B35N35", "lattice_constant_A": 2.498, "faces_are_alike": true, "widest_straight_channel_radius_to_the_nuclei_A": 1.8, "buckling_A": 0.03, "cell_moment_muB": 0, "gap_between_the_cells_levels_at_Γ_eV": {"r²SCAN+rVV10": 2.36, "HSE06+D3(BJ)": 3.51}, "about": "It was relaxed from the lowest form that an earlier search, in our DFT code, had found from starts near the plain cut. One whose atoms have hopped to other sites could be lower.", "largest_move_as_the_opening_relaxed_A": 0.34}, "free_gas": {"bonds_A": ["H–H 0.742"], "moment_muB": 0}, "outcome": "There is no barrier to give, as the learned potential found no way on which the gas came through whole and left the sheet's atoms in their places. DFT didn't test that. The search met a minimum in which the gas has broken, 4.22 eV under the free gas in r²SCAN+rVV10, which includes any change in the sheet's own form. The barrier to that wasn't calculated.", "energies": {"well_over_the_free_gas_eV": {"r²SCAN+rVV10": -0.058, "HSE06+D3(BJ)": -0.064, "rev-vdW-DF2": -0.059, "RPBE+D3(0)": -0.064}, "bonded_minimum_over_the_free_gas_eV": {"r²SCAN+rVV10": -4.22, "HSE06+D3(BJ)": -4.43, "rev-vdW-DF2": -3.6, "RPBE+D3(0)": -3.45}}, "agreement": {"well_over_the_free_gas": "The 4 functionals span 0.006 eV (10% of r²SCAN+rVV10's value), and agree on the sign."}, "well": {"height_A": 2.82, "from_the_axis_A": 0.22, "tilt_degrees": 33, "own_bonds_A": ["H–H 0.745"], "closest_contacts_A": ["H to N 2.89", "H to N 2.91", "H to B 3.32", "H to B 3.32", "H to B 3.34", "H to B 3.36"], "bader_charge_e": 0.0, "largest_move_of_a_sheet_atom_A": 0.03, "cell_moment_muB": 0, "gap_between_the_cells_levels_at_Γ_eV": {"r²SCAN+rVV10": 2.34, "HSE06+D3(BJ)": 3.49}}, "bonded_minimum": {"height_A": -0.01, "from_the_axis_A": 0.18, "tilt_degrees": 89, "own_bonds_A": ["H–H 2.079"], "closest_contacts_A": ["H to N 1.07", "H to B 1.39", "H to B 1.46"], "bader_charge_e": -0.05, "largest_move_of_a_sheet_atom_A": 0.38, "sheet_bonds_opened": ["B–B from 1.94 to 2.61 Å"], "cell_moment_muB": 0, "gap_between_the_cells_levels_at_Γ_eV": {"r²SCAN+rVV10": 2.69, "HSE06+D3(BJ)": 3.71}}, "structures": {"about": "Cartesian positions in Å, from r²SCAN+rVV10, of the guest and then of 24 of the sheet's atoms about its way.", "cell": [[14.99, 0.0, 0.0], [-7.495, 12.982, 0.0], [0.0, 0.0, 14.0]], "empty": ["B -1.98 2.48 0.00", "N -0.88 1.57 0.00", "N -1.92 3.93 0.01", "B 1.91 -3.95 0.01", "B 0.84 -1.61 0.00", "N 1.96 -2.52 0.01", "B 1.81 0.07 0.00", "N 3.16 -0.43 0.00", "B 0.48 2.24 -0.01", "N 1.76 1.56 -0.01", "B -0.65 4.60 0.00", "N 0.55 3.78 -0.01", "B 3.23 -1.86 0.01", "B 4.38 0.32 0.00", "B 3.02 2.39 -0.01", "N -4.36 -0.31 0.00", "B -4.31 -1.74 -0.01", "N -3.00 -2.36 -0.01", "B -3.14 0.48 0.00", "N -1.80 -0.02 -0.01", "N -3.26 1.88 0.01", "B -0.56 -3.82 -0.01", "B -1.70 -1.53 -0.01", "N -0.47 -2.30 -0.01"], "well": ["H -0.34 0.23 2.51", "H 0.06 0.11 3.13", "B -1.98 2.48 0.02", "N -0.88 1.57 0.01", "N -1.92 3.93 0.02", "B 1.91 -3.95 -0.01", "B 0.84 -1.61 -0.01", "N 1.96 -2.52 -0.02", "B 1.81 0.07 -0.01", "N 3.16 -0.43 -0.02", "B 0.48 2.24 0.00", "N 1.76 1.56 -0.01", "B -0.65 4.60 0.01", "N 0.55 3.78 0.00", "B 3.23 -1.86 -0.02", "B 4.38 0.32 -0.01", "B 3.02 2.39 -0.01", "N -4.36 -0.31 0.02", "B -4.31 -1.74 0.00", "N -3.00 -2.36 0.00", "B -3.14 0.48 0.02", "N -1.80 -0.02 0.01", "N -3.26 1.88 0.04", "B -0.56 -3.82 -0.01", "B -1.70 -1.54 0.00", "N -0.47 -2.30 -0.01"], "bonded_minimum": ["H 0.82 -0.45 0.00", "H -0.84 0.81 -0.04", "B -1.89 2.54 -0.03", "N -0.64 1.86 -0.03", "N -1.89 3.99 -0.02", "B 1.88 -3.99 0.02", "B 0.64 -1.90 0.00", "N 1.89 -2.52 0.02", "B 1.95 0.36 0.00", "N 3.13 -0.38 0.02", "B 0.58 2.52 -0.02", "N 1.84 1.76 -0.01", "B -0.63 4.69 -0.01", "N 0.62 3.97 -0.01", "B 3.15 -1.82 0.02", "B 4.39 0.36 0.01", "B 3.11 2.51 0.00", "N -4.38 -0.36 -0.02", "B -4.37 -1.80 -0.01", "N -3.13 -2.53 -0.01", "B -3.09 0.34 -0.03", "N -1.88 -0.36 -0.03", "N -3.13 1.81 -0.03", "B -0.62 -3.96 0.00", "B -1.90 -1.73 -0.02", "N -0.61 -2.49 0.00"]}, "run_times": ["r²SCAN+rVV10 relaxations of the perfect sheet's unit in VASP, at eight lattice constants (2 atoms): 412 s on 8 vCPUs (AMD EPYC).", "r²SCAN+rVV10 relaxation in VASP, with any trials of other spin states, 6 runs (70 to 72 atoms): 373 to 3,787 s each on 16 vCPUs (AMD EPYC).", "r²SCAN+rVV10 relaxation in VASP, with any trials of other spin states (2 atoms): 126 s on 8 vCPUs (AMD EPYC).", "a search for resting places and paths, by the learned potential PET-MAD-S 1.6 (72 atoms): 303 s on 8 vCPUs (AMD EPYC).", "single points in VASP, with any trials of other spin states, by r²SCAN+rVV10, rev-vdW-DF2, RPBE+D3(0), 3 runs (70 to 72 atoms): 378 to 3,489 s each on 16 vCPUs (AMD EPYC, Intel Xeon).", "single points in VASP, with any trials of other spin states, by r²SCAN+rVV10, HSE06+D3(BJ), 3 runs (70 to 72 atoms): 261 to 473 s each on 32 vCPUs (AMD EPYC, Intel Xeon).", "the guest's vibrations by finite differences, in r²SCAN+rVV10, in VASP (2 atoms): 444 s on 8 vCPUs (Intel Xeon).", "single points in VASP, with any trials of other spin states, by r²SCAN+rVV10, rev-vdW-DF2, RPBE+D3(0) (2 atoms): 171 s on 8 vCPUs (AMD EPYC).", "single points in VASP, with any trials of other spin states, by r²SCAN+rVV10, HSE06+D3(BJ) (2 atoms): 130 s on 8 vCPUs (AMD EPYC).", "single points in VASP, with any trials of other spin states, by r²SCAN+rVV10 (2 atoms): 59 s on 8 vCPUs (Intel Xeon)."]}